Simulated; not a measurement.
{"formula": "TiVCu4Al2", "space_group": "P4/mmm", "property": "magnetic ordering temperature, exchange couplings and magnons", "method": {"name": "r²SCAN linear response, with a classical Monte Carlo", "program": "The DFT code and UppASD 6.0.2"}, "notes": ["The spins are turned slightly, with all the electrons free to relax, and the energy is mapped on E = −Σ J e·e over pairs of unit vectors, so a positive J favours parallel spins.", "The Curie–Weiss temperature is much rougher than an ordering temperature, and can have the wrong sign where couplings compete.", "A coupling's neighbours are the number of such pairs that an atom of its first site has, on average.", "The remaining notes are on the crystal's structure and ground state.", "r²SCAN can give a metal moments that are too large, or that the real one lacks, and can choose the wrong order."], "caution": "Some of these results are doubtful; see the notes after them.", "values": {"neel_temperature_K": 226, "mean_field_temperature_K": 300, "curie_weiss_temperature_K": 166, "model_keeps_the_order": true, "magnon_bandwidth_meV": 216, "fastest_magnon_speed_km_per_s": 45, "mean_spins_with_what_they_induce_μB": {"V": 1.76}, "chief_couplings": [{"pair": "V–V", "distance_Å": 4.22, "neighbours": 2, "spins": "parallel", "J_meV": 17.4}, {"pair": "V–V", "distance_Å": 4.22, "neighbours": 2, "spins": "opposed", "J_meV": -0.2}, {"pair": "V–V", "distance_Å": 5.97, "neighbours": 4, "spins": "opposed", "J_meV": -9.6}, {"pair": "V–V", "distance_Å": 7.28, "neighbours": 4, "spins": "opposed", "J_meV": 1.2}, {"pair": "V–V", "distance_Å": 7.28, "neighbours": 4, "spins": "parallel", "J_meV": -0.9}, {"pair": "V–V", "distance_Å": 8.42, "neighbours": 8, "spins": "parallel", "J_meV": 5.3}, {"pair": "V–V", "distance_Å": 8.45, "neighbours": 4, "spins": "parallel", "J_meV": 2.7}, {"pair": "V–V", "distance_Å": 9.44, "neighbours": 4, "spins": "parallel", "J_meV": 1.7}, {"pair": "V–V", "distance_Å": 9.44, "neighbours": 4, "spins": "opposed", "J_meV": 1.0}, {"pair": "V–V", "distance_Å": 11.87, "neighbours": 2, "spins": "parallel", "J_meV": -3.1}]}, "structure": {"cell": {"a": 4.223, "c": 5.935}, "sites": [["Ti", "1a", 0, 0, 0], ["V", "1d", 0.5, 0.5, 0.5], ["Cu", "4i", 0, 0.5, 0.2467], ["Al", "1b", 0, 0, 0.5], ["Al", "1c", 0.5, 0.5, 0]], "relaxed_in": "r²SCAN", "starting_structure": "a calculated one from the Open Quantum Materials Database"}, "ground_state": {"method": "r²SCAN", "program": "dft", "energy_above_hull_meV_per_atom": 59, "magnetic_order": "antiferromagnetic"}, "notes_on_the_results": {"notes": ["With all its spins parallel, the crystal lies 42 meV per spin above this order in r²SCAN, which is far more than in the model. So its spins don't follow the model, and none of these values can be relied on.", "In this calculation it is a metal.", "All of one atom's couplings add up to: V +112 meV. In such a sum each counts as positive where it favours this order. The model fades them out between 12 and 24 Å, and each sum is of the faded ones, though the chief couplings are given whole. Pairs that the crystal's symmetry relates have different couplings in this order, which no Heisenberg model on a rigid lattice would give. One cause may be that the order strains the cell, so that the pairs' lengths differ from those listed by up to 0.03 Å. The couplings are therefore averaged for all but the magnons, and then add up to: V +77.7 meV. In the model, parallel spins lie 17 meV per spin above this order, with the structure held.", "In the model this order is stable against every small turn, so no spiral, canting or other order lies lower.", "Couplings that oppose this order cancel 42% of those that favour it. The Monte Carlo's figure is sensitive to errors in that share.", "The magnons are from linear spin-wave theory without anisotropy. The long waves' speed in the slowest direction couldn't be settled. The higher magnons would be broadened by the electrons' spin flips.", "The response is on a k-mesh of 432 points, with a smearing of 0.1 eV.", "A metal's distant couplings converge slowly. In our test on 142 metals of up to 16 atoms, by the force theorem, a k-mesh 1.5 times as fine, with the couplings faded out by 36 Å, changed the mean-field temperature by a median 1%. It changed those stiffnesses and magnon speeds that we would give as values by a median 3%, and one in ten by over 14%, and it reversed the order's stability against small turns in 9 of the metals.", "The remaining notes are on the crystal's structure and ground state.", "In its magnetic order, a distortion strains the crystal by up to 0.4%, which is averaged out in the structure that is given."]}, "run_times": {"this_property": ["r²SCAN single point (16 atoms, 80 k-points, spin-polarised, light settings): 22 s on 4 vCPUs (Intel Xeon).", "r²SCAN single point with exchange couplings (16 atoms, 432 k-points, spin-polarised): 4.9 min on 16 vCPUs (Intel Xeon).", "UppASD, classical Heisenberg Monte Carlo temperature scan with the model's ground state and spin waves (2 spins and 524 couplings per cell, supercells of some thousands of spins): 4.6 min on 2 vCPUs (AMD EPYC).", "Together these used 89 vCPU-minutes."]}}